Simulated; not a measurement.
{"material": "Nb₂Se₃ on InGaAs₂(001)", "family": "metallic compounds on III–V and II–VI semiconductors", "design": {"semiconductor": "InGaAs2", "face": "(001)", "contact": "Nb2Se3"}, "name": "Nb₂Se₃ on InGaAs₂(001)", "semiconductor": "InGaAs2", "semiconductor_face": "(001)", "contact": "Nb2Se3", "contact_structure": "relaxed from COD 2107255", "contact_space_group": "P2_1/m", "spin": "none, so any magnetic order is left out", "terminating_element": null, "segregated_element": null, "method": "Periodic cells of alternating semiconductor and contact, each with two interfaces and its own orientation of the contact, which takes the strain. The learned potential PET-MAD chose each cell's endings and arrangement. Our DFT code then relaxed all but the semiconductor's middle in r²SCAN (with that build's own PAW datasets, at 480 eV). That build's own runs of the bulk crystals set its energies and levels against tables of the crystals' lattices, energies of formation and HSE06 band edges. Those tables and the comparison with measurements were made beforehand, with older builds of our DFT code. The potential searched the cell twice, on slabs with 6 and with 12 Å of the contact, and the first structure was kept unless the second was over 0.02 J/m² lower by that potential. A barrier joins r²SCAN's Fermi level to the bulk's HSE06 band edges through the electrostatic potential in that middle, with spin–orbit coupling in the valence edge. It and the interface energy are means of the cell's two interfaces. The interface energy is against the bulk semiconductor and the strained contact, whose strain energy is the learned potential's, at the chemical potentials given, which are in the middle of any range that is left free, and against the pure element for any added atoms. That with no reservoir has each cell at the potentials that favour it least, of those that the two crystals allow with the difference between the two mixed elements held as given. A relaxation has settled once its forces are under 0.12 eV/Å and the next step promises under 0.03 eV, or once they are under 0.35 eV/Å and two steps have gained under 0.03 eV.", "check_against_measurements": {"summary": "This method failed its comparison with measurements on such contacts. Against 47 published barriers of cleanly laid contacts on III–V crystals, nearly all pure metals and two on an antimony-covered face, it was 0.30 eV off (root mean square), and 0.19 eV too low on average. The difference between two contacts on one crystal was 0.22 eV off, which is worse than the 0.17 eV of predicting none, though the difference between two semiconductors under one metal did beat that. These compounds, the ordered alloys and interface energies are unchecked. So these values are this method's, and aren't known to be a real contact's.", "properties": {}}, "notes": ["with one cell, the barrier is that of the arrangement found, and another search could give a different one", "arsenic's chemical potential is against its layers as r²SCAN relaxed them, which lie much further apart than in grey arsenic", "every interface is clean and at 0 K; the search lets the outer 3 to 4 Å of each crystal mix, which for a reactive metal can take up most or all of the contact, as that may be only 11 Å thick", "the search is short and can miss the lowest arrangement, and the barriers have no image lowering or band bending", "the k-mesh is shifted to leave out the zone's centre, so states at a band's very edge aren't sampled; a negative barrier means that the Fermi level lies in the band, and its size is rough", "VASP supplied the band edges' small steps from the k-mesh to the true extrema, and the spin–orbit shift", "the two mixed elements' chemical potentials differ as the energies of formation of InAs and GaAs do, or as nearly as the contact allows", "InGaAs₂ is an ordered crystal, which stands for the alloy with equal parts"], "caution": "Some of these results are doubtful; see the notes after them.", "electron_barrier_eV": -0.02, "hole_barrier_eV": 0.54, "hse06_band_gap_eV": 0.52, "interface_energy_J_per_m2": 0.45, "interface_energy_with_no_reservoir_J_per_m2": 0.93, "values_are": "means over the cells", "cells_without_a_result": 0, "barrier_standard_error_eV": 0.14, "barrier_standard_error_is": "from the 0.14 eV by which such a contact's cells usually scatter", "chemical_potentials_against_the_elements_eV": {"In": -0.36, "Ga": -0.49, "As": -0.36, "Nb": -1.25, "Se": -0.83}, "cells": [{"contact_face": "(001)", "contact_strains_percent": [-0.5, -5.3], "area_angstrom2": 86.3, "formula": "As35Ga20In20Nb24Se40", "electron_barrier_eV": -0.02, "hole_barrier_eV": 0.54, "interface_energy_J_per_m2": 0.45, "k_mesh": [4, 4, 1], "largest_force_eV_per_angstrom": 0.099, "relaxation_settled": true, "thickest_mixed_layer_angstrom": 0.0, "contact_atoms": 64, "contact_atoms_over_3.6_angstrom_from_the_semiconductors": 50, "structure_from_the_learned_potential": {"lattice_angstrom": [[4.154, 8.308, 0.0], [-8.308, 4.154, 0.0], [0.042, -4.249, 37.735]], "species": ["Nb", "Nb", "Nb", "Nb", "Nb", "Nb", "Nb", "Nb", "Se", "Se", "Se", "Se", "Se", "Se", "Se", "Se", "In", "In", "In", "In", "Ga", "As", "As", "As", "As", "As", "Ga", "Ga", "Ga", "Ga", "Ga", "As", "As", "As", "As", "As", "In", "In", "In", "In", "In", "As", "As", "As", "As", "As", "Ga", "Ga", "Ga", "Ga", "Ga", "As", "As", "As", "As", "As", "In", "In", "In", "In", "In", "As", "As", "As", "As", "As", "Ga", "Ga", "Ga", "Ga", "Ga", "As", "As", "As", "As", "As", "In", "In", "In", "In", "In", "As", "As", "As", "As", "As", "Ga", "Ga", "Ga", "Ga", "In", "Se", "Se", "Se", "Se", "Se", "Se", "Se", "Se", "Nb", "Nb", "Nb", "Nb", "Nb", "Nb", "Nb", "Nb", "Se", "Se", "Se", "Se", "Se", "Se", "Se", "Se", "Nb", "Nb", "Nb", "Nb", "Se", "Se", "Se", "Se", "Se", "Se", "Se", "Se", "Nb", "Nb", "Nb", "Nb", "Se", "Se", "Se", "Se", "Se", "Se", "Se", "Se"], "cartesian_positions_angstrom": [[-2.47, 5.585, -14.084], [-5.543, 4.548, -14.071], [0.597, 6.63, -14.087], [3.724, 7.705, -14.055], [1.422, 9.483, -14.048], [-1.668, 8.416, -14.032], [0.34, 2.224, -13.997], [-4.81, 7.378, -13.981], [-3.509, 3.548, -12.817], [-2.468, 10.812, -12.787], [2.677, 5.658, -12.762], [-0.419, 4.631, -12.761], [-6.162, 6.16, -12.183], [0.099, 8.295, -12.182], [-1.006, 1.062, -12.15], [-2.996, 7.286, -12.145], [-2.107, 10.41, -10.221], [-2.017, 2.76, -10.157], [2.062, 5.362, -10.166], [-2.109, 5.589, -10.145], [-6.225, 6.9, -9.771], [-4.129, 2.078, -8.726], [0.022, 6.243, -8.737], [-4.209, 10.371, -8.698], [0.048, 2.118, -8.618], [-4.199, 6.223, -8.616], [-4.227, 4.154, -7.266], [-4.085, 8.314, -7.261], [-0.01, 0.012, -7.311], [0.004, 4.206, -7.257], [0.02, 8.288, -7.345], [-6.272, 4.141, -5.911], [2.108, 4.168, -5.921], [2.073, 8.31, -5.952], [-2.103, 4.153, -5.931], [-2.022, 8.308, -5.925], [-2.077, 10.385, -4.323], [-6.231, 6.231, -4.323], [2.077, 6.231, -4.323], [-2.077, 2.077, -4.323], [-2.077, 6.231, -4.323], [-4.154, 2.077, -2.726], [-4.154, 6.231, -2.726], [-4.154, 10.385, -2.726], [-0.0, 2.077, -2.726], [-0.0, 6.231, -2.726], [-4.154, 4.154, -1.363], [-4.154, 8.308, -1.363], [0.0, 0.0, -1.363], [-0.0, 4.154, -1.363], [-0.0, 8.308, -1.363], [-6.231, 4.154, 0.0], [2.077, 4.154, 0.0], [2.077, 8.308, 0.0], [-2.077, 4.154, 0.0], [-2.077, 8.308, 0.0], [-2.077, 10.385, 1.597], [-6.231, 6.231, 1.597], [2.077, 6.231, 1.597], [-2.077, 2.077, 1.597], [-2.077, 6.231, 1.597], [-4.154, 2.077, 3.195], [-4.154, 6.231, 3.195], [-4.154, 10.385, 3.195], [-0.0, 2.077, 3.195], [-0.0, 6.231, 3.195], [-4.154, 4.154, 4.557], [-4.154, 8.308, 4.557], [0.0, 0.0, 4.557], [-0.0, 4.154, 4.557], [-0.0, 8.308, 4.557], [-6.225, 4.119, 5.948], [2.087, 4.083, 5.914], [2.078, 8.326, 5.945], [-2.092, 4.23, 5.925], [-2.077, 8.299, 5.929], [2.08, 6.175, 7.454], [-2.102, 2.166, 7.485], [-2.122, 10.343, 7.543], [-6.17, 6.17, 7.561], [-2.088, 6.281, 7.587], [0.0, 2.137, 9.097], [-0.027, 10.256, 9.136], [0.026, 6.107, 9.129], [-4.189, 10.363, 9.165], [-4.13, 6.387, 9.26], [3.347, 8.357, 10.045], [0.884, 8.176, 10.072], [0.73, 4.092, 10.436], [-5.094, 8.46, 10.464], [-4.009, 4.099, 10.647], [-2.462, 6.561, 12.468], [-5.6, 5.475, 12.478], [-0.363, 0.308, 12.499], [0.614, 7.725, 12.521], [0.149, 4.044, 12.932], [-4.993, 9.153, 12.978], [-1.942, 10.264, 13.048], [-3.027, 3.086, 13.06], [-0.689, 6.442, 14.296], [2.437, 7.478, 14.304], [-3.814, 5.414, 14.343], [-6.897, 4.318, 14.331], [-0.939, 2.031, 14.309], [-6.117, 7.206, 14.338], [-2.973, 8.234, 14.355], [0.082, 9.357, 14.385], [1.358, 5.526, 15.855], [-1.754, 4.504, 15.875], [-3.846, 10.71, 15.89], [-4.879, 3.468, 15.92], [1.896, 9.16, 16.181], [-1.215, 8.116, 16.202], [0.821, 1.89, 16.163], [-4.364, 7.121, 16.197], [2.581, 7.022, 17.79], [-0.517, 5.99, 17.798], [-6.772, 3.91, 17.805], [-3.642, 4.965, 17.804], [-2.926, 2.794, 18.856], [-1.878, 10.06, 18.871], [0.19, 3.822, 18.863], [-4.995, 9.02, 18.871], [0.586, 7.851, 19.15], [-2.526, 6.82, 19.15], [-0.466, 0.577, 19.149], [-5.657, 5.779, 19.142], [-4.927, 3.619, 20.221], [-3.885, 10.878, 20.22], [-1.821, 4.649, 20.22], [1.299, 5.679, 20.218], [-0.061, 9.802, 21.824], [-3.171, 8.76, 21.859], [-1.101, 2.5, 21.794], [-6.282, 7.684, 21.818], [-3.694, 5.1, 22.157], [-6.798, 4.047, 22.138], [-0.579, 6.132, 22.114], [2.541, 7.185, 22.108]]}, "structure_relaxed_in_r2scan": {"lattice_angstrom": [[4.154, 8.308, 0.0], [-8.308, 4.154, 0.0], [0.125, -4.186, 37.669]], "species": ["Nb", "Nb", "Nb", "Nb", "Nb", "Nb", "Nb", "Nb", "Se", "Se", "Se", "Se", "Se", "Se", "Se", "Se", "In", "In", "In", "In", "Ga", "As", "As", "As", "As", "As", "Ga", "Ga", "Ga", "Ga", "Ga", "As", "As", "As", "As", "As", "In", "In", "In", "In", "In", "As", "As", "As", "As", "As", "Ga", "Ga", "Ga", "Ga", "Ga", "As", "As", "As", "As", "As", "In", "In", "In", "In", "In", "As", "As", "As", "As", "As", "Ga", "Ga", "Ga", "Ga", "Ga", "As", "As", "As", "As", "As", "In", "In", "In", "In", "In", "As", "As", "As", "As", "As", "Ga", "Ga", "Ga", "Ga", "In", "Se", "Se", "Se", "Se", "Se", "Se", "Se", "Se", "Nb", "Nb", "Nb", "Nb", "Nb", "Nb", "Nb", "Nb", "Se", "Se", "Se", "Se", "Se", "Se", "Se", "Se", "Nb", "Nb", "Nb", "Nb", "Se", "Se", "Se", "Se", "Se", "Se", "Se", "Se", "Nb", "Nb", "Nb", "Nb", "Se", "Se", "Se", "Se", "Se", "Se", "Se", "Se"], "cartesian_positions_angstrom": [[-2.537, 5.561, -14.087], [-5.625, 4.515, -14.081], [0.544, 6.602, -14.082], [3.658, 7.677, -14.046], [1.354, 9.476, -14.072], [-1.726, 8.396, -14.062], [0.277, 2.204, -14.03], [-4.88, 7.349, -14.016], [-3.586, 3.525, -12.786], [-2.53, 10.772, -12.776], [2.621, 5.619, -12.741], [-0.48, 4.612, -12.755], [-6.223, 6.13, -12.189], [0.033, 8.274, -12.186], [-1.073, 1.048, -12.154], [-3.059, 7.261, -12.147], [-2.101, 10.463, -10.203], [-2.003, 2.771, -10.167], [2.075, 5.368, -10.137], [-2.104, 5.57, -10.159], [-6.228, 6.908, -9.784], [-4.116, 2.077, -8.712], [0.012, 6.245, -8.728], [-4.195, 10.375, -8.666], [0.05, 2.095, -8.618], [-4.196, 6.217, -8.625], [-4.222, 4.152, -7.269], [-4.08, 8.295, -7.261], [-0.011, 0.01, -7.294], [0.003, 4.192, -7.262], [0.013, 8.29, -7.343], [-6.269, 4.14, -5.904], [2.107, 4.167, -5.92], [2.067, 8.311, -5.944], [-2.105, 4.153, -5.927], [-2.022, 8.308, -5.918], [-2.077, 10.385, -4.323], [-6.231, 6.231, -4.323], [2.077, 6.231, -4.323], [-2.077, 2.077, -4.323], [-2.077, 6.231, -4.323], [-4.154, 2.077, -2.726], [-4.154, 6.231, -2.726], [-4.154, 10.385, -2.726], [0.0, 2.077, -2.726], [0.0, 6.231, -2.726], [-4.154, 4.154, -1.363], [-4.154, 8.308, -1.363], [0.0, 0.0, -1.363], [0.0, 4.154, -1.363], [0.0, 8.308, -1.363], [-6.231, 4.154, 0.0], [2.077, 4.154, 0.0], [2.077, 8.308, 0.0], [-2.077, 4.154, 0.0], [-2.077, 8.308, 0.0], [-2.077, 10.385, 1.597], [-6.231, 6.231, 1.597], [2.077, 6.231, 1.597], [-2.077, 2.077, 1.597], [-2.077, 6.231, 1.597], [-4.154, 2.077, 3.195], [-4.154, 6.231, 3.195], [-4.154, 10.385, 3.195], [0.0, 2.077, 3.195], [0.0, 6.231, 3.195], [-4.154, 4.154, 4.557], [-4.154, 8.308, 4.557], [0.0, 0.0, 4.557], [0.0, 4.154, 4.557], [0.0, 8.308, 4.557], [-6.227, 4.124, 5.931], [2.09, 4.077, 5.904], [2.076, 8.321, 5.939], [-2.094, 4.237, 5.906], [-2.077, 8.3, 5.91], [2.088, 6.162, 7.461], [-2.109, 2.177, 7.474], [-2.13, 10.346, 7.523], [-6.171, 6.161, 7.564], [-2.103, 6.285, 7.575], [-0.013, 2.146, 9.077], [-0.036, 10.255, 9.105], [0.014, 6.098, 9.114], [-4.174, 10.362, 9.164], [-4.131, 6.372, 9.255], [3.338, 8.359, 10.031], [0.889, 8.175, 10.043], [0.721, 4.091, 10.44], [-5.115, 8.454, 10.464], [-4.014, 4.077, 10.639], [-2.436, 6.646, 12.447], [-5.582, 5.529, 12.455], [-0.344, 0.369, 12.471], [0.629, 7.765, 12.496], [0.15, 4.109, 12.908], [-4.993, 9.225, 12.914], [-1.939, 10.346, 12.991], [-3.004, 3.144, 13.002], [-0.681, 6.506, 14.311], [2.452, 7.545, 14.298], [-3.783, 5.463, 14.328], [-6.88, 4.367, 14.334], [-0.918, 2.08, 14.286], [-6.083, 7.272, 14.313], [-2.969, 8.316, 14.326], [0.082, 9.404, 14.346], [1.377, 5.581, 15.819], [-1.735, 4.558, 15.842], [-3.838, 10.761, 15.852], [-4.857, 3.518, 15.877], [1.906, 9.226, 16.164], [-1.21, 8.184, 16.199], [0.841, 1.951, 16.155], [-4.34, 7.162, 16.189], [2.599, 7.074, 17.747], [-0.466, 6.058, 17.739], [-6.774, 3.958, 17.744], [-3.63, 5.018, 17.762], [-2.909, 2.836, 18.796], [-1.86, 10.111, 18.801], [0.205, 3.877, 18.814], [-4.97, 9.068, 18.814], [0.611, 7.901, 19.127], [-2.496, 6.858, 19.105], [-0.444, 0.618, 19.127], [-5.643, 5.819, 19.099], [-4.901, 3.658, 20.167], [-3.85, 10.92, 20.179], [-1.818, 4.679, 20.178], [1.33, 5.723, 20.162], [-0.044, 9.836, 21.743], [-3.158, 8.79, 21.77], [-1.078, 2.54, 21.718], [-6.259, 7.738, 21.74], [-3.675, 5.134, 22.094], [-6.771, 4.087, 22.081], [-0.562, 6.173, 22.052], [2.566, 7.227, 22.054]]}}], "notes_on_the_results": {"notes": ["at electron barriers under 0.17 eV the Fermi level is inside r²SCAN's own conduction band, whose electrons may hold the barrier up", "the search could add or remove atoms at the chemical potentials given, as if from a reservoir, and the interface energy includes what that gained; had the two crystals been their only source, with pure elements left over or the alloy's proportions shifted, the same cells would give 0.93 J/m², or less if those elements reacted in turn", "along (001) this ordered alloy is a stack of pure planes, and the search tried only three of each face's four endings, so which parent compound's layer meets the contact, and a surplus of up to a plane, may come from that limit or from only a slight preference", "the calculated gap is 0.2 to 0.4 eV narrower than the measured one"]}, "run_times": ["structure search with the learned potential PET-MAD (163 atoms): 685 s on 16 vCPUs (AMD EPYC).", "structure search with the learned potential PET-MAD, 2 runs (139 to 140 atoms): 1,195 to 1,216 s each on 16 vCPUs (AMD EPYC).", "r²SCAN relaxation of a contact's cell in our DFT code (139 atoms): 380 s on 16 vCPUs (Intel Xeon).", "r²SCAN single point of a contact's cell in our DFT code (139 atoms): 194 s on 32 vCPUs (Intel Xeon).", "r²SCAN single point of the bulk semiconductor in our DFT code (4 atoms): 7 s on 16 vCPUs (Intel Xeon).", "r²SCAN single points of the bulk references in our DFT code, 7 runs (1 to 10 atoms): 4 to 12 s each on 8 vCPUs (AMD EPYC, Intel Xeon)."]}